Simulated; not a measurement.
{"formula": "NaInSnS4", "space_group": "I-4", "property": "point defect", "of": {"defect": "S vacancy"}, "method": {"name": "DD-RSH-CAM supercell at one k-point, with the atoms held where r²SCAN+rVV10 left them after a search in PBEsol, and corrected for its size", "program": "VASP 6.6.1, with our DFT code for the band gap and the permittivities, and pydefect 0.10.1 for the correction", "known_error": "Seven anion vacancies' levels were 0.2 eV from measured ones on average."}, "notes": ["Charges from +2 to −2 were calculated, in a supercell of 56 atoms whose images lie 12.8 Å apart. There, at one mean-value k-point, away from Γ, VASP relaxed 14 defect structures with PBEsol, and then, with r²SCAN+rVV10, the best at each charge that the defect held. A relaxation stops, often at its first step in the second functional, once it is predicted to gain under 4 meV more in the first or 8 meV in the second, and that gain is counted. One that runs out of steps may have up to 50 meV left. The size correction (after Kumagai and Oba) uses a static permittivity of 7.5 to 9.8 by axis.", "Only the nearest neighbours are listed, so longer bonds may be left out.", "The remaining notes are on the crystal's structure and ground state.", "The gap in r²SCAN+rVV10 is typically 20 to 30% too narrow, by our tests."], "caution": "Some of these results are doubtful; see the notes after them.", "values": {"host_band_gap_eV": 3.95, "stable_charges": [2, 0, -2], "further_charges_may_be_stable": true, "transition_levels": [{"charges": "+2/0", "above_valence_band_eV": 1.7, "below_conduction_band_eV": 2.25}, {"charges": "0/-2", "above_valence_band_eV": 3.55, "below_conduction_band_eV": 0.4}]}, "structure": {"cell": {"a": 6.399, "c": 8.996}, "sites": [["Na", "2a", 0, 0, 0], ["In", "2c", 0, 0.5, 0.25], ["Sn", "2b", 0, 0, 0.5], ["S", "8g", 0.2242, 0.2227, 0.3563]], "relaxed_in": "r²SCAN+rVV10", "starting_structure": "a calculated one from the Alexandria database"}, "ground_state": {"method": "r²SCAN+rVV10", "program": "our DFT code", "energy_above_hull_meV_per_atom": 81, "magnetic_order": "none"}, "notes_on_the_results": {"notes": ["VASP then ran DD-RSH-CAM on five of the defect's structures and on the perfect cell, with the atoms held. Those are the states that were stable in r²SCAN or might become so, and the hybrid hasn't tested any other charge. The valence-band top is the perfect cell's highest level, moved by r²SCAN's step from its k-point to the true top, and the gap of 3.9 eV is DD-RSH-CAM's by our DFT code. These values leave out spin–orbit coupling, which hardly changes the ground state's gap. DD-RSH-CAM's share of exact exchange falls from 100% at short range to 21% at long range, which is the inverse of the crystal's electronic permittivity, and is half way between at 0.4 Å.", "As the Fermi level rises through the gap, the defect's charge goes from +2 to 0, then −2. (+2/0) lies 1.70 eV above the valence-band top and 2.25 eV below the conduction-band bottom. It takes more than one electron at once (negative U), and there the charge +1 lies 0.54 eV higher. (0/−2) lies 3.55 eV above the valence-band top and 0.40 eV below the conduction-band bottom. It takes more than one electron at once, but there the charge −1 lies 0.01 eV higher, so near that a negative U isn't shown.", "Counting from the valence-band top, the study from r²SCAN+rVV10's energies, in HSE06's gap of 3.2 eV, has (+2/0) at 1.15 eV; (0/−1) at 2.85 eV; (−1/−2) at 2.94 eV. That puts (+2/0) 2.03 eV, (0/−1) 0.33 eV and (−1/−2) 0.23 eV below HSE06's conduction-band bottom.", "At a charge of +2, one Sn atom nearby moves 1.4 Å away from the site, and then has 4 S at 2.35 to 2.68 Å. At a charge of 0, its nearest Sn (at first 2.40 Å away) moves about 0.25 Å inwards, its nearest In (at first 2.47 Å away) moves about 0.4 Å inwards, and its nearest Na (at first 2.82 Å away) moves about 0.15 Å outwards. At a charge of −2, its nearest Sn (at first 2.40 Å away) moves about 0.3 Å inwards, its nearest In (at first 2.47 Å away) moves about 0.35 Å inwards, and its nearest Na (at first 2.82 Å away) moves about 0.2 Å inwards.", "At a charge of 0 at least one starting structure didn't settle, or rearranged the whole cell, and is left out.", "The remaining notes are on the crystal's structure and ground state.", "The crystal lies 81 meV per atom above another structure of this formula, one from our own calculations in space group P2/m."]}, "run_times": {"this_property": ["Our DFT code, r²SCAN DFPT permittivity and Born charges with their ground state (7 atoms, 75 k-points, further k-points of its own for the field's response): 10 s on 16 vCPUs (Intel Xeon).", "Our DFT code, RPA@r²SCAN dielectric matrix at one q-point with its ground state (7 atoms, 4 k-points, 768 empty bands, 150 eV screening cutoff): 13 s on 16 vCPUs (Intel Xeon).", "Our DFT code, DD-RSH-CAM single point (7 atoms, 4×4×4 k-mesh): 32 s on 16 vCPUs (Intel Xeon).", "Our DFT code, DD-RSH-CAM's screened stand-in single point with band energies (7 atoms, 4×4×4 k-mesh, bands at 2 k-points): 56 s on 16 vCPUs (Intel Xeon).", "Our DFT code, r²SCAN single point, 2 runs (7 atoms): 8 s (4×4×4 k-mesh) and 12 s (192 k-points) on 4 vCPUs (Intel Xeon).", "Our DFT code, r²SCAN single point with band energies, 3 runs (7 atoms): from 6 s (4×4×4 k-mesh, bands at 3 k-points) to 17 s (4×4×4 k-mesh, bands at 75 k-points) on 4 vCPUs (Intel Xeon), summing to 31 s.", "Our DFT code, HSE06 single point with band energies (7 atoms, 4×4×4 k-mesh, bands at 2 k-points): 33 s on 16 vCPUs (Intel Xeon).", "Our DFT code, r²SCAN DFPT Γ-point phonons, permittivity and Born charges with their ground state (7 atoms, 75 k-points, further k-points of its own for the field's response): 21 s on 16 vCPUs (Intel Xeon).", "pydefect, finite-size charge corrections, 18 runs: 2 to 3 s each on 4 vCPUs, summing to 41 s.", "Its runs, timed or not, include those on the perfect crystal, and the semilocal search for the defect's structures."]}}